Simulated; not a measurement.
{"formula": "NaAcCd2O4", "space_group": "I4/mmm", "property": "band gap", "method": {"name": "HSE06, without phonons or spin–orbit coupling, but for the values that name the coupling", "program": "dft", "known_error": "In our tests on 31 oxides and halides of Zn, Cd, Ga, In, Ge, Sn or Sb, HSE06's gap was nearly always narrower than the measured one, by 0.55 eV on average."}, "notes": ["The change that spin–orbit coupling makes to the gap is from HSE06 made self-consistent with it."], "structure": {"cell": {"a": 4.901, "c": 9.762}, "sites": [["Na", "2a", 0, 0, 0], ["Cd", "4d", 0, 0.5, 0.25], ["Ac", "2b", 0, 0, 0.5], ["O", "4c", 0, 0.5, 0], ["O", "4e", 0, 0, 0.2429]], "relaxed_in": "r²SCAN", "starting_structure": "a calculated one from the Alexandria database"}, "values": {"band_gap_eV": 1.15, "gap_type": "direct", "valence_top_at": "Γ", "conduction_bottom_at": "Γ", "least_direct_gap_eV": 1.15, "band_gap_with_spin_orbit_eV": 0.68, "least_direct_gap_with_spin_orbit_eV": 0.68}, "ground_state": {"method": "r²SCAN", "program": "dft", "energy_above_hull_meV_per_atom": 61, "band_gap_eV": 0.26, "band_gap_with_spin_orbit_eV": 0.0, "magnetic_order": "none"}, "run_times": {"this_property": ["HSE06 single point with band energies (8 atoms, 147 k-points, bands at 5 k-points): 26 s on 16 vCPUs (Intel Xeon).", "HSE06+SOC single point with band energies, 2 runs (8 atoms, 147 k-points): 94 min (bands at 1 k-point) and 2.2 h (bands at 3 k-points) on 32 vCPUs (Intel Xeon).", "Together these used 121 vCPU-hours."]}}